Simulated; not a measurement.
{"formula": "ZnAs2", "space_group": "P2_1/c", "property": "relaxed structure and ground state", "method": {"name": "vdW-DF2", "program": "VASP 6.6.1", "in_general": "The crystal is relaxed with density functional theory in VASP, a plane-wave PAW code, using vdW-DF2, a nonlocal van der Waals functional, with spin. DFT starts from a learned potential's guess (PET-MAD or PET-OMat) where that lies near the starting structure, and from the starting structure too where the guess goes far. A few collinear magnetic orders are tried wherever a moment survives, and the relaxation keeps the starting symmetry unless such an order lowers it. All this is at 0 K, for perfectly ordered crystals, without zero-point energy, spin–orbit coupling or a Hubbard U. VASP gives the energies, forces and stresses, and our own optimiser moves the atoms and the cell, with the stress corrected for the finite cutoff."}, "values": {"volume_Å3_per_atom": 26.68, "density_g_per_cm3": 4.47, "formation_energy_eV_per_atom": -0.171, "band_gap_eV": 0.0, "magnetic_order": "none"}, "structure": {"cell": {"a": 9.714, "b": 8.029, "c": 8.409, "beta": 102.52}, "sites": [["Zn", "4e", 0.0781, 0.2488, 0.394], ["Zn", "4e", 0.389, 0.6001, 0.223], ["As", "4e", 0.0686, 0.7459, 0.8925], ["As", "4e", 0.2386, 0.5106, 0.4334], ["As", "4e", 0.2429, 0.5075, 0.9361], ["As", "4e", 0.3849, 0.5745, 0.7199]], "relaxed_in": "vdW-DF2", "starting_structure": "a measured one from the Crystallography Open Database", "before_relaxation": {"space_group": "P2_1/c", "cell": {"a": 9.287, "b": 7.691, "c": 8.01, "beta": 102.28}, "sites": [["Zn", "4e", 0.0809, 0.2479, 0.3957], ["Zn", "4e", 0.3925, 0.5963, 0.2207], ["As", "4e", 0.0691, 0.7468, 0.8919], ["As", "4e", 0.2401, 0.513, 0.4345], ["As", "4e", 0.2414, 0.5082, 0.9368], ["As", "4e", 0.3803, 0.5776, 0.7226]]}}, "measured": ["Measured at an unlisted temperature: a = 9.287 Å, b = 7.691 Å, c = 8.010 Å and β = 102.28° (Fleet, Acta Crystallographica B 30, 122, 1974; COD 2106677). The relaxed volume is 14.5% larger. In the measured cell, the relaxed fractional coordinates put every atom within 0.06 Å of its measured place."], "notes_on_the_results": {"notes": ["Relaxed ZnAs₂: space group P2_1/c, 24 atoms in the primitive cell, 26.68 Å³ per atom, 4.47 g/cm³", "Neighbours: Zn1 has 4 As (2 at 2.52, 1 at 2.58 and 1 at 2.59 Å) [ZnAs₄ tetrahedron, angles 107 to 113°]. Zn2 has 4 As (1 at 2.56, 1 at 2.61 and 2 at 2.63 Å) [ZnAs₄ tetrahedron, angles 106 to 124°]. As1 has 2 Zn at 2.52 Å and 2 As at 2.53 Å. As2 has 2 As at 2.53 and 2.57 Å and 2 Zn at 2.59 and 2.63 Å. As3 has 2 As at 2.53 and 2.57 Å and 2 Zn at 2.58 and 2.63 Å. As4 has 2 Zn at 2.56 and 2.61 Å and 2 As at 2.57 Å.", "Formation energy: −0.171 eV per atom, from hcp Zn (space group P6_3/mmc) and grey As (space group R-3m).", "Magnetism: no moments. No lower state came from starting with parallel spins.", "Band gap (vdW-DF2): none, or under 0.05 eV, as the valence and conduction bands touch or nearly do. They are at most 0.01 eV apart, and the search goes no further. The density of states at the Fermi level, averaged over about 0.1 eV, is under 0.02 per eV per atom."]}, "run_times": {"this_calculation": ["The learned potential PET-MAD, first guess at the structure, which DFT may not use (24 atoms): 23 s on 4 vCPUs (AMD EPYC).", "VASP, vdW-DF2 single point, 4 runs (24 atoms): from 2.3 min (12 k-points, spin-polarised, light settings) to 6.7 min (80 k-points) on 32 vCPUs, summing to 18 min.", "The learned potential PET-OMat, finite-difference Hessian to precondition DFT's relaxation (24 atoms): 12 s on 4 vCPUs (AMD EPYC).", "VASP, vdW-DF2 relaxation (24 atoms, 36 k-points, 3 steps): 9.8 min on 32 vCPUs (AMD EPYC).", "VASP, vdW-DF2 single point with band energies (24 atoms, 80 k-points, bands at 133 k-points): 19 min on 32 vCPUs (AMD EPYC).", "Together these used 25 vCPU-hours."]}}